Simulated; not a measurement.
{"formula": "Sr3Ga2HfO8", "space_group": "P-3m1", "property": "relaxed structure and formation energy", "method": {"name": "r²SCAN", "program": "dft", "known_error": "On oxides and halides in our tests, it missed measured formation enthalpies by 0.07 eV per atom and volumes by 1% on average. Its competing phases and elements may have used any of our builds. Put on one zero, their energies agreed within 0.13 meV per atom in nine of ten, but about one magnetic run in fifty ended in another state."}, "notes": ["A learned potential took the relaxation's first steps, and DFT finished it. No distortion of lower symmetry was looked for, except any that an order of spins or orbitals brings, so the crystal may be unstable against one.", "The values with spin–orbit coupling rest on a further run, with no atom moved. All the others leave it out.", "The hull is built from a list of measured and predicted phases of these elements, in the same method. Most of those were relaxed by a learned potential and then loosely by DFT, which in a few left the potential's cell as it was.", "In our tests the cohesive energies of 22 transition metals missed by 0.4 eV per atom on average, and a compound carries its elements' errors in proportion.", "A label such as Sr1 counts that element's sites, in the structure's order.", "Our list of phases has no other structure of this formula, so none was compared.", "The gap in r²SCAN is typically 20 to 30% too narrow, by our tests."], "structure": {"cell": {"a": 5.688, "c": 7.153}, "sites": [["Sr", "1a", 0, 0, 0], ["Sr", "2d", "1/3", "2/3", 0.3548], ["Ga", "2d", "1/3", "2/3", 0.7958], ["Hf", "1b", 0, 0, 0.5], ["O", "2d", "1/3", "2/3", 0.0409], ["O", "6i", 0.1667, 0.8333, 0.6732]], "relaxed_in": "r²SCAN", "before_relaxation": {"source": "a calculated one from the Alexandria database", "space_group": "P-3m1", "cell": {"a": 5.747, "c": 7.214}, "sites": [["Sr", "1a", 0, 0, 0], ["Sr", "2d", "1/3", "2/3", 0.3534], ["Ga", "2d", "1/3", "2/3", 0.7948], ["Hf", "1b", 0, 0, 0.5], ["O", "2d", "1/3", "2/3", 0.04], ["O", "6i", 0.1661, 0.8339, 0.6723]]}}, "values": {"formation_energy_eV_per_atom": -2.894, "energy_above_hull_meV_per_atom": 79, "cohesive_energy_eV_per_atom": 5.76, "band_gap_eV": 4.21, "gap_is_direct": false, "least_direct_gap_eV": 4.25, "density_g_per_cm3": 5.87, "volume_Å3_per_atom": 14.32, "magnetic_order": "none", "formation_energy_with_spin_orbit_eV_per_atom": -2.894, "band_gap_with_spin_orbit_eV": 4.21, "least_direct_gap_with_spin_orbit_eV": 4.23, "dimensions_of_bonding": 3, "is_polar": false, "nearest_neighbours_Å": {"Ga–O": 1.75, "Hf–O": 2.06, "Sr–O": 2.25}, "neighbours": {"Sr1": "12 O (6 at 2.86 and 6 at 3.30 Å) [distorted SrO₁₂ icosahedron]", "Sr2": "10 O (1 at 2.25, 3 at 2.81 and 6 at 2.85 Å)", "Ga": "4 O (1 at 1.75 and 3 at 1.86 Å) [GaO₄ tetrahedron, angles 100 to 118°]", "Hf": "6 O at 2.06 Å [HfO₆ octahedron]", "O1": "1 Ga at 1.75 Å and 4 Sr (1 at 2.25 and 3 at 3.30 Å)", "O2": "1 Ga at 1.86 Å, 1 Hf at 2.06 Å (Ga–O–Hf 171°) and 4 Sr (1 at 2.81, 2 at 2.85 and 1 at 2.86 Å)"}, "shortest_distances_of_other_pairs_Å": {"Sr–Ga": 3.15, "Sr–Hf": 3.44, "Sr–Sr": 3.89, "Ga–Hf": 3.91}, "lowest_mixture_of_other_formulas": [{"formula": "Sr2Ga2O5", "space_group": "Pbca", "share_of_atoms": 0.643, "formation_energy_eV_per_atom": -2.596, "structure_is_from": "the Materials Project"}, {"formula": "SrHfO3", "space_group": "Pnma", "share_of_atoms": 0.357, "formation_energy_eV_per_atom": -3.652, "structure_is_from": "the Materials Project"}], "energy_above_that_mixture_meV_per_atom": 79}, "notes_on_the_results": {"notes": ["Through its 12 O, Sr1 shares faces with 6 Sr and 2 Hf, edges with 6 Sr and 6 Ga, and corners with 6 Sr. Through its 10 O, Sr2 shares faces with 6 Sr, 1 Ga and 3 Hf, edges with 3 Ga, and corners with 9 Sr and 1 Ga. Through its 4 O, Ga shares a face with 1 Sr, edges with 6 Sr, and corners with 1 Sr and 3 Hf. Through its 6 O, Hf shares faces with 8 Sr, and corners with 6 Ga.", "The formation energy is relative to fcc Sr (ferromagnetic in r²SCAN, unlike the real metal; the moments lower that metal by about 8 meV per Sr atom), α-Ga, hcp Hf and O₂ molecules.", "No moments survive from a start with parallel spins.", "The band gap is indirect, from K to Γ. The least direct gap lies at Γ."]}, "run_times": {"relaxation_and_ground_state": ["The learned potential PET-MAD, first guess at the structure, which DFT may not use (14 atoms): 12 s on 4 vCPUs (Intel Xeon).", "r²SCAN single point, 3 runs (14 atoms): from 7 s (36 k-points) to 14 s (243 k-points) on 4 vCPUs (AMD EPYC), summing to 32 s.", "r²SCAN relaxation (14 atoms, 4×4×4 k-mesh, 5 steps): 14 s on 4 vCPUs (AMD EPYC).", "r²SCAN single point with band energies, 2 runs (14 atoms, 4×4×4 k-mesh): 13 s (bands at 12 k-points) and 14 s (bands at 39 k-points) on 4 vCPUs (AMD EPYC).", "r²SCAN+SOC single point with band energies (14 atoms, 36 k-points, bands at 10 k-points): 9 s on 16 vCPUs (AMD EPYC).", "Together these used 8.1 vCPU-minutes."]}}